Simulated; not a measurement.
{"material": "Li(110) on ZrC(001) (rock salt structure)", "family": "metal films on conducting carbides and nitrides", "design": {"metal": "Li(110)", "substrate": "ZrC(001)"}, "interface": "Li(110) on ZrC(001) (rock salt structure)", "metal_structure": "bcc", "model": "A clean film on a clean face, at 0 K. It is strained to a common cell with at least six of its atoms to a layer, and never to a smaller one or a multiple of that, even where the two lattices match, so it usually meets the face at many different sites. The work of adhesion is the work to part them, or twice the metal's surface energy if that is less. The contact angle follows from it by the Young–Dupré equation.", "method": "r²SCAN+rVV10 with PAW at 450 eV, in the DFT code. The learned potential PET-MAD searched for the face's reconstruction and the film's placing, and DFT relaxed the lowest that it found, with the ceramic's lower half held and the film's outer layers rigid. There is no dipole correction. Each material's crystal and surface energy, and an insulator's band edges, were calculated once beforehand, and aren't among this design's timed runs.", "check_against_measurements": {"summary": "The work of adhesion was compared with published wetting, mostly read at second hand (Samsonov 1980, Xiao 1996, Nicholas 1998, Frage 2002, and others). Nearly all is of liquid drops, whose works were divided by 0.78, the median ratio of the liquids' measured tensions to the calculated surface energies. Only six pairs on these crystals were scored, too few for a verdict. Changes between Ag, Cu, Co and Ni on TiN were 0.89 J/m² off, against 1.68 for predicting none. The one change of substrate was 2.7 J/m² off, against a single doubtful angle for Co on ZrN, so the least change is supported only for a change of metal. On TiN and TiC, Ag, Cu, Co and Sn came out 0.5 to 1.2 J/m² too high. Pairs that reacted in the laboratory or were disputed were left out, though some are allowed here, such as Co on TiC. The angle was not scored, and the height is unchecked. Those six are all on the rock salt structure. Two that were found later, Cu on Mo₂C and Ag on Ti₂SnC, were missed by 0.1 and 0.2 J/m². The second was calculated to wet fully, so its value is just twice silver's surface energy. The other structures are unchecked, as are films of Sb, Bi and compounds.", "properties": {"work of adhesion": {"bar": "missed, with an error in a change of 1.30 J/m² where at most 0.45 was allowed, on 4 independent changes where 8 were needed", "least_change_taken_as_resolved": "1.5 J/m²"}}}, "caution": "Some of these results are doubtful; see the notes after them.", "work_of_adhesion_J_per_m2": 1.1, "work_to_part_J_per_m2": 1.6, "work_to_part_before_sides_relax_J_per_m2": 2.05, "work_to_part_by_PET_MAD_J_per_m2": 1.52, "given_back_as_sides_relax_J_per_m2": {"film": 0.31, "ceramic": 0.14}, "contact_angle_degrees": 0, "metal_surface_energy_J_per_m2": 0.55, "ceramic_surface_energy_mean_of_both_faces_J_per_m2": 2.0, "first_layer_above_highest_ceramic_atom_angstrom": 1.94, "first_layer_to_nearest_ceramic_atom": {"Li–Zr": {"least_angstrom": 2.76, "mean_angstrom": 2.92, "film_atoms": 12, "film_atoms_near_the_least": 9, "near_means_within_angstrom": 0.35}, "Li–C": {"least_angstrom": 2.12, "mean_angstrom": 2.26, "film_atoms": 12, "film_atoms_near_the_least": 10, "near_means_within_angstrom": 0.35}}, "in_the_top_angstrom_of_a_cell_of_the_bare_face": "1 C and 1 Zr", "area_angstrom2": 99.5, "film_principal_strains": [-0.0072, -0.021], "angle_as_laid_between_film_shortest_in_plane_bond_and_face_shortest_repeat_degrees": 21.8, "k_mesh": [4, 2, 1], "structure_relaxed_by_PET_MAD": {"cell_angstrom": [[3.326, 6.651, 0.0], [-13.302, 3.326, 0.0], [0.0, 0.0, 27.69]], "elements": ["Zr", "Zr", "Zr", "Zr", "Zr", "Zr", "Zr", "Zr", "Zr", "C", "C", "C", "C", "C", "C", "C", "C", "C", "Zr", "Zr", "Zr", "Zr", "Zr", "Zr", "Zr", "Zr", "Zr", "C", "C", "C", "C", "C", "C", "C", "C", "C", "Zr", "Zr", "Zr", "Zr", "Zr", "Zr", "Zr", "Zr", "Zr", "C", "C", "C", "C", "C", "C", "C", "C", "C", "Zr", "Zr", "Zr", "Zr", "Zr", "Zr", "Zr", "Zr", "Zr", "C", "C", "C", "C", "C", "C", "C", "C", "C", "Li", "Li", "Li", "Li", "Li", "Li", "Li", "Li", "Li", "Li", "Li", "Li", "Li", "Li", "Li", "Li", "Li", "Li", "Li", "Li", "Li", "Li", "Li", "Li", "Li", "Li", "Li", "Li", "Li", "Li", "Li", "Li", "Li", "Li", "Li", "Li", "Li", "Li", "Li", "Li", "Li", "Li", "Li", "Li", "Li", "Li", "Li", "Li"], "positions_angstrom": [[-8.314, 4.988, 5.564], [-8.314, 8.314, 5.564], [-4.988, 4.988, 5.564], [-4.988, 8.314, 5.564], [-1.663, 4.988, 5.564], [-4.988, 1.663, 5.564], [-11.639, 4.988, 5.564], [1.663, 4.988, 5.564], [-1.663, 1.663, 5.564], [-9.976, 3.324, 5.5], [-9.976, 6.65, 5.5], [-6.651, 3.324, 5.5], [-6.651, 6.65, 5.5], [-3.325, 3.324, 5.5], [-3.325, 6.65, 5.5], [-9.976, 9.976, 5.5], [0.0, 3.324, 5.5], [0.0, 6.65, 5.5], [-9.977, 3.326, 7.834], [-9.977, 6.651, 7.834], [-6.651, 3.326, 7.834], [-6.651, 6.651, 7.834], [-3.326, 3.326, 7.834], [-3.326, 6.651, 7.834], [0.0, 0.0, 7.834], [0.0, 3.326, 7.834], [0.0, 6.651, 7.834], [-8.314, 4.988, 7.834], [-8.314, 8.314, 7.834], [-4.988, 4.988, 7.834], [-4.988, 8.314, 7.834], [-1.663, 4.988, 7.834], [-4.988, 1.663, 7.834], [-11.639, 4.988, 7.834], [1.663, 4.988, 7.834], [-1.663, 1.663, 7.834], [-8.307, 4.986, 10.161], [-8.309, 8.316, 10.158], [-4.988, 4.993, 10.166], [-4.988, 8.315, 10.17], [-1.668, 4.983, 10.157], [-4.99, 1.66, 10.162], [-11.635, 4.986, 10.154], [1.666, 4.995, 10.149], [-1.656, 1.666, 10.156], [-9.964, 3.326, 10.211], [-9.967, 6.645, 10.196], [-6.655, 3.33, 10.216], [-6.644, 6.642, 10.223], [-3.323, 3.328, 10.214], [-3.332, 6.637, 10.222], [-0.002, 0.002, 10.199], [-0.007, 3.326, 10.2], [-0.002, 6.645, 10.198], [-10.002, 3.342, 12.428], [-9.985, 6.67, 12.397], [-6.641, 3.314, 12.428], [-6.664, 6.668, 12.441], [-3.322, 3.297, 12.424], [-3.306, 6.65, 12.441], [-9.973, 9.97, 12.418], [0.026, 3.323, 12.404], [0.009, 6.646, 12.397], [-8.311, 4.984, 12.69], [-8.317, 8.321, 12.531], [-4.994, 4.988, 12.719], [-4.989, 8.326, 12.669], [-1.657, 4.974, 12.679], [-4.985, 1.65, 12.523], [-11.639, 4.995, 12.526], [1.672, 4.99, 12.524], [-1.659, 1.667, 12.616], [-11.587, 8.133, 14.656], [-11.419, 13.327, 14.783], [-11.849, 10.977, 14.705], [-14.696, 9.138, 14.744], [-13.923, 14.744, 14.757], [-15.108, 11.904, 14.648], [-18.149, 10.68, 14.725], [-16.38, 14.955, 14.79], [-18.413, 12.969, 14.718], [-21.438, 11.671, 14.669], [-18.96, 15.481, 14.738], [-8.54, 11.546, 14.654], [-9.529, 8.565, 17.214], [-8.303, 13.188, 17.205], [-10.5, 11.302, 17.278], [-12.809, 9.357, 17.199], [-11.685, 14.12, 17.423], [-13.727, 12.15, 17.137], [-16.173, 10.212, 17.075], [-14.952, 14.889, 17.41], [-17.104, 12.971, 17.225], [-19.488, 10.933, 17.224], [-18.272, 15.729, 17.387], [-20.402, 13.697, 17.031], [-11.076, 8.944, 19.733], [-9.968, 13.656, 19.733], [-12.185, 11.716, 19.733], [-14.402, 9.776, 19.733], [-13.293, 14.487, 19.733], [-15.51, 12.547, 19.733], [-17.727, 10.607, 19.733], [-16.619, 15.318, 19.733], [-18.836, 13.379, 19.733], [-21.053, 11.439, 19.733], [-19.944, 16.15, 19.733], [-8.859, 10.884, 19.733], [-9.413, 8.529, 22.19], [-8.305, 13.24, 22.19], [-10.522, 11.3, 22.19], [-12.739, 9.36, 22.19], [-11.63, 14.071, 22.19], [-13.847, 12.132, 22.19], [-16.064, 10.192, 22.19], [-14.956, 14.903, 22.19], [-17.173, 12.963, 22.19], [-19.39, 11.023, 22.19], [-18.281, 15.734, 22.19], [-20.498, 13.794, 22.19]]}, "structure_relaxed_by_DFT": {"cell_angstrom": [[3.326, 6.651, 0.0], [-13.302, 3.326, 0.0], [0.0, 0.0, 27.69]], "elements": ["Zr", "Zr", "Zr", "Zr", "Zr", "Zr", "Zr", "Zr", "Zr", "C", "C", "C", "C", "C", "C", "C", "C", "C", "Zr", "Zr", "Zr", "Zr", "Zr", "Zr", "Zr", "Zr", "Zr", "C", "C", "C", "C", "C", "C", "C", "C", "C", "Zr", "Zr", "Zr", "Zr", "Zr", "Zr", "Zr", "Zr", "Zr", "C", "C", "C", "C", "C", "C", "C", "C", "C", "Zr", "Zr", "Zr", "Zr", "Zr", "Zr", "Zr", "Zr", "Zr", "C", "C", "C", "C", "C", "C", "C", "C", "C", "Li", "Li", "Li", "Li", "Li", "Li", "Li", "Li", "Li", "Li", "Li", "Li", "Li", "Li", "Li", "Li", "Li", "Li", "Li", "Li", "Li", "Li", "Li", "Li", "Li", "Li", "Li", "Li", "Li", "Li", "Li", "Li", "Li", "Li", "Li", "Li", "Li", "Li", "Li", "Li", "Li", "Li", "Li", "Li", "Li", "Li", "Li", "Li"], "positions_angstrom": [[-8.314, 4.988, 5.564], [-8.314, 8.314, 5.564], [-4.988, 4.988, 5.564], [-4.988, 8.314, 5.564], [-1.663, 4.988, 5.564], [-4.988, 1.663, 5.564], [-11.639, 4.988, 5.564], [1.663, 4.988, 5.564], [-1.663, 1.663, 5.564], [-9.976, 3.324, 5.5], [-9.976, 6.65, 5.5], [-6.651, 3.324, 5.5], [-6.651, 6.65, 5.5], [-3.325, 3.324, 5.5], [-3.325, 6.65, 5.5], [-9.976, 9.976, 5.5], [0.0, 3.324, 5.5], [0.0, 6.65, 5.5], [-9.977, 3.326, 7.834], [-9.977, 6.651, 7.834], [-6.651, 3.326, 7.834], [-6.651, 6.651, 7.834], [-3.326, 3.326, 7.834], [-3.326, 6.651, 7.834], [0.0, 0.0, 7.834], [0.0, 3.326, 7.834], [0.0, 6.651, 7.834], [-8.314, 4.988, 7.834], [-8.314, 8.314, 7.834], [-4.988, 4.988, 7.834], [-4.988, 8.314, 7.834], [-1.663, 4.988, 7.834], [-4.988, 1.663, 7.834], [-11.639, 4.988, 7.834], [1.663, 4.988, 7.834], [-1.663, 1.663, 7.834], [-8.311, 4.99, 10.143], [-8.314, 8.315, 10.154], [-4.991, 4.991, 10.158], [-4.992, 8.315, 10.159], [-1.664, 4.981, 10.144], [-4.99, 1.661, 10.155], [-11.639, 4.988, 10.15], [1.664, 4.995, 10.148], [-1.658, 1.661, 10.146], [-9.967, 3.333, 10.205], [-9.968, 6.647, 10.198], [-6.657, 3.332, 10.214], [-6.649, 6.646, 10.221], [-3.322, 3.329, 10.209], [-3.33, 6.642, 10.213], [-0.006, 0.005, 10.198], [-0.008, 3.326, 10.195], [-0.0, 6.647, 10.201], [-10.006, 3.34, 12.428], [-9.986, 6.671, 12.415], [-6.64, 3.306, 12.437], [-6.665, 6.678, 12.455], [-3.33, 3.296, 12.428], [-3.312, 6.652, 12.433], [-9.974, 9.974, 12.435], [0.027, 3.323, 12.411], [0.002, 6.645, 12.417], [-8.305, 4.979, 12.751], [-8.326, 8.329, 12.524], [-4.998, 4.99, 12.706], [-4.992, 8.325, 12.657], [-1.659, 4.97, 12.692], [-4.986, 1.645, 12.513], [-11.641, 4.997, 12.527], [1.675, 4.987, 12.531], [-1.663, 1.674, 12.648], [-11.62, 8.115, 14.64], [-11.498, 13.268, 14.695], [-11.809, 10.931, 14.699], [-14.742, 9.075, 14.747], [-14.002, 14.746, 14.737], [-15.068, 11.846, 14.631], [-18.129, 10.717, 14.718], [-16.416, 14.964, 14.749], [-18.42, 12.985, 14.673], [-21.477, 11.691, 14.643], [-18.923, 15.483, 14.758], [-8.484, 11.583, 14.638], [-9.538, 8.554, 17.153], [-8.309, 13.221, 17.158], [-10.438, 11.313, 17.227], [-12.805, 9.419, 17.165], [-11.613, 14.093, 17.375], [-13.715, 12.211, 17.079], [-16.111, 10.197, 17.193], [-14.948, 14.916, 17.358], [-17.084, 12.986, 17.179], [-19.491, 10.94, 17.173], [-18.286, 15.756, 17.358], [-20.409, 13.713, 17.08], [-11.082, 8.946, 19.706], [-9.974, 13.657, 19.706], [-12.191, 11.717, 19.706], [-14.408, 9.777, 19.706], [-13.299, 14.488, 19.706], [-15.516, 12.548, 19.706], [-17.733, 10.608, 19.706], [-16.625, 15.32, 19.706], [-18.842, 13.38, 19.706], [-21.059, 11.44, 19.706], [-19.95, 16.151, 19.706], [-8.865, 10.886, 19.706], [-9.42, 8.53, 22.162], [-8.311, 13.241, 22.162], [-10.528, 11.301, 22.162], [-12.745, 9.361, 22.162], [-11.636, 14.072, 22.162], [-13.854, 12.133, 22.162], [-16.07, 10.193, 22.162], [-14.962, 14.904, 22.162], [-17.179, 12.964, 22.162], [-19.396, 11.024, 22.162], [-18.288, 15.735, 22.162], [-20.504, 13.795, 22.162]]}, "work_of_adhesion_is_capped": "The calculated work to part is larger than the metal's own work of cohesion, so the work of adhesion is the latter. The work to part is the interface's, and a margin of under about 0.1 J/m² doesn't settle which would break first.", "notes_on_the_results": {"warnings": ["The first layer's atoms have moved sideways against one another by 0.8 Å in rms, so that layer has turned or rearranged under the rest of the film, and the results are for that structure. In PET-MAD this placing takes 1.52 J/m² to part, against a median of 1.52 for all 16.", "The ceramic's top, from which the height is taken, is at its highest C, and 0.24 Å above the bare face's. Of the atoms in its outer 1 Å, 5 of 9 C have risen by 0.14 to 0.24 Å. The rest have kept their heights within 0.1 Å."]}, "run_times": ["search of a film's placings with PET-MAD (120 atoms): 108 s on 16 vCPUs (AMD EPYC).", "r²SCAN+rVV10 relaxation of a slab, 5 runs (48 to 120 atoms): 42 to 481 s each on 16 vCPUs (AMD EPYC, Intel Xeon)."]}